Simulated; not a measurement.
{"formula": "Nb9WO25", "space_group": "C2", "property": "orbital make-up of the electronic states", "method": {"name": "r²SCAN+U (U = 3 eV on W), with Löwdin's projections of the states", "program": "our DFT code", "known_error": "In our tests on eleven compounds of Cr to Ni, VASP's U, which acts on other orbitals than our DFT code's, gave the d states 1 to 9 points more of the valence edge, in one made the lowest empty state another band's, and moved the d states' centre up by up to 0.4 eV and the anion's p down by up to 0.6 in the five where those were compared, while another choice of orbitals often changes a share by 10 to 60% of itself."}, "notes": ["Our DFT code projects the states on free atoms' orbitals, made orthogonal by Löwdin's method, and our own script averages over energy, so counts and shares are approximate.", "A shell's centre is the mean energy of the middle 80% of its filled states, over all its element's atoms, and its marks are the means around their 10% and 90% points. Its count includes its share of the bonds, so a formally empty shell has one too.", "What a shell has below the lowest energy that is counted, as in the 2s bands of N, O and F, is left out, so its count can be short.", "Energies are from the Fermi level, and states are counted down to −12 eV. A shell may have gaps between its marks, so its centre is a mean and needn't be a level. Weight in a distant band can pull a mark far out, and the centre too.", "The U lowers the filled states of the shell that it acts on and raises the empty ones, so these figures depend on its size.", "Densities of states are of both spins, and are converged to about 5%, except beside narrow peaks and in dips. Those at the Fermi level are averaged over about 0.1 eV, so beside a steep edge they take in its tail.", "The rest of the states lies in shells that aren't named, such as most elements' outer s, or in no orbital, as between the atoms. Most metals' empty p shells aren't projected on, so their neighbours' counts and shares take in part of that weight.", "These states are calculated without spin–orbit coupling, which would split W 5d.", "The remaining notes are on the crystal's structure and ground state.", "r²SCAN+U can choose the wrong magnetic order, or give one to a crystal that really has none."], "caution": "The crystal's structure or ground state is in some doubt; see the notes after the results.", "values": {"filled_shells": {"Nb 4d": {"electrons_per_atom": 2.5, "centre_eV": -6.29, "lower_mark_eV": -7.9, "upper_mark_eV": -3.8}, "W 5d": {"electrons_per_atom": 3.1, "centre_eV": -6.77, "lower_mark_eV": -7.9, "upper_mark_eV": -4.9}, "O 2p": {"electrons_per_atom": 4.8, "centre_eV": -5.13, "lower_mark_eV": -7.5, "upper_mark_eV": -3.4}}, "states_at_the_fermi_level_per_eV_per_atom": 0.14, "mean_states_per_eV_per_atom_in_ranges_from_the_fermi_level": {"−1.5 to 0 eV": 0.019, "−0.3 to 0 eV": 0.095, "0 to 0.3 eV": 0.12, "0 to 1.5 eV": 0.28}, "shares_at_the_fermi_level_percent": {"Nb 4d": 94, "O 2p": 5, "W 5d": 1, "the rest": 1}, "states_at_the_fermi_level_per_eV_per_atom_of_its_element": {"Nb 4d": 0.53, "W 5d": 0.034, "O 2p": 0.009}}, "structure": {"cell": {"a": 22.495, "b": 3.821, "c": 15.907, "beta": 135}, "sites": [["Nb", "2a", 0, 0, 0], ["Nb", "4c", 0.0968, 0.9741, 0.3178], ["Nb", "4c", 0.1243, 0.9631, 0.8076], ["Nb", "4c", 0.1833, 0.4779, 0.559], ["Nb", "4c", 0.2209, 0.9673, 0.1242], ["W", "2b", 0, 0.2204, 0.5], ["O", "2a", 0, 0.4793, 0], ["O", "4c", 0.0157, 0.97, 0.7371], ["O", "4c", 0.0498, 0.9763, 0.1672], ["O", "4c", 0.0573, 0.4738, 0.4832], ["O", "4c", 0.0741, 0.9672, 0.6314], ["O", "4c", 0.1111, 0.4737, 0.3633], ["O", "4c", 0.1173, 0.9721, 0.0675], ["O", "4c", 0.1486, 0.4666, 0.8076], ["O", "4c", 0.159, 0.9744, 0.5104], ["O", "4c", 0.1769, 0.9675, 0.9639], ["O", "4c", 0.213, 0.973, 0.3899], ["O", "4c", 0.2214, 0.4705, 0.7057], ["O", "4c", 0.2479, 0.9675, 0.859]], "relaxed_in": "r²SCAN+U (U = 3 eV on W)", "starting_structure": "a guess, made by putting other elements into another crystal's structure, and relaxing or resizing it with learned potentials"}, "ground_state": {"method": "r²SCAN+U", "program": "our DFT code", "energy_above_hull_meV_per_atom": 0, "magnetic_order": "ferromagnetic"}, "notes_on_the_results": {"notes": ["Within 1.5 eV of the Fermi level the density of states, per eV and atom and averaged over about 0.1 eV, is highest (0.63) at +1.45 eV. Unaveraged, it is under 0.002, as in a gap or a very light band, from about −2.82 to −0.17 eV.", "The remaining notes are on the crystal's structure and ground state.", "The lowest calculated mixture of competing phases rests on the fitted energy of W, with which that metal's compounds are usually off by 0.1 eV for each of its atoms, and seldom by over 0.3. Alloys and other metal-rich compounds of W are left out in r²SCAN+U, and one of them might lower the mixture.", "The ground state's Fermi level lies about 0.2 eV above a gap of about 2.7 eV, with 1 electron between them for every 35 atoms. A functional without exact exchange, or a high symmetry, can spread out a carrier that the real crystal traps.", "The crystal comes out as a metal with its U, which suits insulators: a U favours moments, and an order of charges or orbitals that would open a gap can be missed."]}, "run_times": {"this_property": ["Our DFT code, r²SCAN+U single point with density of states (35 atoms, 10×10×10 k-mesh, 18×18×18 k-mesh for the density of states, spin-polarised): 86 min on 32 vCPUs (Intel Xeon)."]}}